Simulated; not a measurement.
{"property": "core-level binding energies and their shifts (XPS)", "surface": "bare Co(0001)", "species": "GeH4 (germane), after a reaction on the surface. It is split into GeH (bonded to the surface's Co) and 3 × H (bonded to the surface's Co). Within the adsorbate 3 Ge–H bonds opened.", "structure_from": "r²SCAN+rVV10 in our DFT code relaxed it, after a search with a learned potential. That search was for the whole adsorbate and met this product on the way, so other products may lie lower, and the barrier to it wasn't calculated. In that functional it lies at -3.04 eV from the clean slab and the free adsorbate.", "series": ["Core levels of the products of the adsorption of the hydrides of Ge, As, Se and Br on bare Co(0001), changing the element", "Core levels of the products of the adsorption of the compounds MH4 on bare Co(0001), changing the central atom M", "Core levels of the products of the adsorption of GeH4 on the close-packed faces of bare metals, changing the metal", "Core levels of the products of the adsorption of GeH4 on the metals, nitrides and oxides that meet in selective deposition, changing the surface"], "slab": "The slab was cut from the bulk crystal, with 4 atomic layers. The lowest 2 are held at the bulk's places. Here its cell has 64 Co, Ge and 4 H in all, on 0.84 nm², which makes 1.19 of the added species per nm².", "definition": "A binding energy is the energy that takes one electron out of that atom's core shell, with the other electrons relaxed and the nuclei held, as in the main line of an X-ray photoelectron spectrum (XPS). It counts from the Fermi level. For a shift from a gas, the clean face's work function is added. A shift is this line less the other, so that a positive one is a higher binding energy. Its initial-state part is the change in the depth of the shell's Kohn–Sham level without a hole, and its final-state part is the rest, which is negative where the hole is better screened. Satellites, multiplets and vibrations are left out.", "method": "Plane-wave PAW DFT in VASP 6.6.1, in r²SCAN, RPBE and PBEsol, all on that one structure, with a cutoff of 450 eV, real-space projectors, Gaussian smearing of 0.15 eV, a shifted 3×3 mesh, and the Coulomb kernel cut off across the vacuum. The PAW files are Co, Ge_d and H. Each energy is the difference of two self-consistent total energies, with and without the hole (ΔSCF). The hole is spherical and has no spin, and the rest of the core is frozen. The runs are spin-polarised, with a free moment. The electron goes to the Fermi level. Our own classical correction, for a charge and its mirror image with the calculated dipole, takes out the repulsion of the hole's periodic images. Ge's 3d shell is in the valence, so a hole in its 3p shell stands in for one in 3d. Charges are Bader's, from critic2, and count the hole's own. They're only a rough guide to a shift, since a hole makes its atom's basin swell, and the border between two atoms of one element moves easily. So a species' gain of Bader electrons overstates what the hole draws from the slab, most of all where its atom is bonded to the surface. A bond here is a distance within about 0.4 Å of the sum of two covalent radii.", "scale": "The calculation gives only differences, so each functional is made to match one measured line of each element, which no shift depends on: Ge 3d5/2 at 36.85 eV in GeH4 gas (our estimate from the unresolved doublet's 36.9 eV in Perry and Jolly, 1973, on a later calibration); Co 2p3/2 at 778.06 eV from the Fermi level in CoTe₂ (as given by Shelke et al., 2025).", "known_errors": "Our lab check was on faces of metals, clean and with atoms or small molecules. r²SCAN missed 19 measured shifts of the substrate's own top atoms by 0.07 eV on average, or 20% of their mean size (RPBE by 0.06 eV and PBEsol by 0.06 eV), and by 0.1 at most, and had the right sign in 15 of the 15 of 0.2 eV or more. It missed 34 binding energies by 0.20 eV on average, or 0.05% (RPBE by 0.26 eV and PBEsol by 0.27 eV), and by 0.7 at most. In a change of those from one species or surface to another it missed by 0.29 eV, or 23% of the changes' mean size. That met our own marks. It had no case like this one, with such a species on this sort of substrate, so these values' errors may be larger. The scale of Co is set in a metallic crystal, and carries over to other materials less well. On such scales r²SCAN's binding energies of gases were off from measurements by -0.1 to +0.1 eV for Sn, -1.2 to -0.3 eV for Ti, -1.1 to -0.3 eV for Cr, +0.3 to +0.4 eV for Fe and +0.2 to +0.9 eV for Co (at most 0.3%), and no other element was tested. A distance between such a line and another element's has that error too, and shifts between like compounds should be surer. On the molecules by which we chose the PAW files, r²SCAN's shifts differed on average from those of all-electron PySCF, whose whole core relaxes, by 0.04 eV for Ge (1%; 5 molecules; 0.10 eV in the final-state part alone) and 0.04 eV for Co (5%; 2 molecules; 0.17 eV in the final-state part alone). In tests on Al, Cu or Ru, a line moved by 0.02 eV on average and 0.07 at most with the holes twice as far apart, at the same coverage (6 holes, in PBEsol); by 0.01 eV on average and 0.02 at most with a finer k-mesh (6 holes, in PBEsol); by 0.04 eV on average and 0.14 at most with a cutoff of 600 eV and exact projectors (6 holes, in r²SCAN). At the top of a tall species the holes' distance moved one by 0.11 eV. No thicker slab of a metal was tested. No shift of a surface species from a free molecule was checked against measurements, and such a one also has the error of the face's vacuum level. The lines are for this coverage, and include the field of the species in the other cells. In three PBEsol tests outside metals, a quarter of the coverage moved a line by 0.14 to 0.37 eV, or 14 to 27% of the species' change to the vacuum level. A line also depends on its structure: bonds 0.02 Å shorter moved one molecule's Hf 4f by 0.22 eV.", "substrate": {"about": "Its own lines are of a hole in a supercell of 36 atoms of the bulk crystal, at the slab's calculated lattice. The scales' crystals have lattices of their own, so even a pure metal's line can differ a little from the one that sets its scale.", "binding_energy_eV": {"Co 2p3/2": {"r²SCAN": 778.42, "RPBE": 778.29, "PBEsol": 778.35}}, "clean_face's_work_function_eV": {"r²SCAN": 5.01, "RPBE": 4.78, "PBEsol": 5.1}, "work_function_with_the_species_in_r²SCAN_eV": 4.56}, "lines": [{"line": "Ge 3d5/2", "atom": "Ge1", "which_is": "Ge in GeH, bonded to H, and to 3 Co of the surface", "atoms_like_it_with_itself": 1, "bond_lengths_ang": {"H": [1.53], "surface Co": [2.28, 2.3, 2.3]}, "height_over_the_clean_face's_outermost_heavy_atom_ang": 1.9, "binding_energy_eV": {"r²SCAN": 28.88, "RPBE": 29.03, "PBEsol": 29.03}, "shifts": [{"from": "free GeH4's Ge bonded to 4 H", "eV": {"r²SCAN": -2.95, "RPBE": -3.04, "PBEsol": -2.72}, "initial-state_part_in_r²SCAN_eV": 1.13, "final-state_part_in_r²SCAN_eV": -4.08}], "in_r²SCAN": {"bader_charge_without_and_with_the_hole_e": [0.4, 0.03], "species'_gain_of_bader_electrons_with_the_hole": 1.28, "moment_without_and_with_the_hole_muB": [-0.13, 0.02], "correction_for_the_hole's_images_already_included_eV": 0.0}}, {"line": "Co 2p3/2", "atom": "Co2", "which_is": "surface Co bonded to H and 9 Co, and to Ge of the species", "atoms_like_it_with_itself": 3, "bond_lengths_ang": {"H": [1.69], "Co": "2.45 to 2.53", "species Ge": [2.3]}, "height_over_the_clean_face's_outermost_heavy_atom_ang": 0.1, "doubt": "The atom has a moment, so its measured line is split by the hole's spin, and this is only about the mean of those parts.", "binding_energy_eV": {"r²SCAN": 778.38, "RPBE": 778.19, "PBEsol": 778.23}, "shifts": [{"from": "the substrate's own line", "eV": {"r²SCAN": -0.04, "RPBE": -0.1, "PBEsol": -0.12}, "initial-state_part_in_r²SCAN_eV": -0.05, "final-state_part_in_r²SCAN_eV": 0.01}], "in_r²SCAN": {"bader_charge_without_and_with_the_hole_e": [-0.01, -0.1], "moment_without_and_with_the_hole_muB": [1.53, 0.19], "correction_for_the_hole's_images_already_included_eV": 0.0}}, {"line": "Co 2p3/2", "atom": "Co3", "which_is": "surface Co bonded to H and 9 Co", "atoms_like_it_with_itself": 6, "bond_lengths_ang": {"H": [1.76], "Co": "2.40 to 2.48"}, "height_over_the_clean_face's_outermost_heavy_atom_ang": 0.0, "doubt": "The atom has a moment, so its measured line is split by the hole's spin, and this is only about the mean of those parts.", "binding_energy_eV": {"r²SCAN": 778.41, "RPBE": 778.16, "PBEsol": 778.2}, "shifts": [{"from": "the substrate's own line", "eV": {"r²SCAN": -0.01, "RPBE": -0.13, "PBEsol": -0.15}, "initial-state_part_in_r²SCAN_eV": -0.02, "final-state_part_in_r²SCAN_eV": 0.01}], "in_r²SCAN": {"bader_charge_without_and_with_the_hole_e": [0.07, -0.05], "moment_without_and_with_the_hole_muB": [1.84, 0.47], "correction_for_the_hole's_images_already_included_eV": 0.0}}], "agreement_of_the_functionals": {"shifts_whose_sign_they_agree_on": 1, "shifts_whose_sign_they_disagree_on": 0, "other_shifts_within_0.1_eV_of_zero_in_one_or_more": 2, "their_mean_span": "0.18 eV, or 18% of the shifts' mean size"}, "clean_face's_top_atoms'_binding_energies_in_r²SCAN_eV": ["Co bonded to 9 Co, 0.0 Å deep: 778.28", "Co bonded to 12 Co, 1.9 Å deep: 778.47"], "structure": {"about": "In Å, with z along the outward normal. The atoms with lines are numbered, and the rest of the species and the slab's nearest atoms follow.", "cell_ang": [[9.853, 0.0, 0.0], [-4.927, 8.533, 0.0], [0.0, 0.0, 20.0]], "atoms": ["Ge1 0.00 0.00 0.00", "Co2 0.03 -1.47 -1.77", "Co3 1.27 -3.58 -1.87", "H 0.01 -0.01 1.53", "H 0.04 -2.87 -0.82", "Co -1.23 0.71 -1.77", "Co 1.29 0.71 -1.76", "Co 1.26 -4.99 -3.81", "Co 2.49 -2.85 -3.81", "Co 0.03 -2.85 -3.81", "Co 2.49 -5.69 -1.87", "Co -1.21 -3.58 -1.87", "Co 3.73 -3.57 -1.91", "Co 0.03 -5.70 -1.90", "Co -1.19 -0.72 -3.78", "Co 1.25 -0.72 -3.77", "Co 2.51 -1.45 -1.88", "Co -2.45 -1.44 -1.88", "H -2.43 1.40 -0.83", "H 2.51 1.40 -0.82", "Co 4.96 -5.69 -1.88", "Co 3.72 -4.99 -3.82", "Co -1.21 -4.99 -3.81", "Co -2.44 -2.85 -3.81", "Co 4.95 -7.13 -3.78"]}, "run_times": ["the ground state of a slab in VASP, in PBEsol and then RPBE and then r²SCAN (69 atoms): 6,634 s on 16 vCPUs (AMD EPYC).", "a core hole of a slab in VASP, in PBEsol and then RPBE and then r²SCAN, 3 runs (69 atoms): 3,800 to 7,726 s each on 16 vCPUs (AMD EPYC)."]}